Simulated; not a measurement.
{"series": "Guests in place of Nb at 0.7 and 4.1 Å in NbSi₂(10-12)", "what_changes": "the guest", "about": "These values are gathered from the members' own records, and the series may have further members that aren't given here. A pair of members is compared in the methods that have both. The methods disagree on it if two put it in opposite orders, each by more than any stated margin, and it's otherwise too close to tell if one is within that margin. Signs are counted likewise. A percentage is null where the mean size is within the margin. Agreement between methods doesn't show that they're right.", "quantities": [{"quantity": "the formation energy at the inner site, in eV", "methods_and_checks": ["Plane-wave PAW DFT in VASP 6.6.1, with its usual datasets at 450 eV. rev-vdW-DF2 made the structures, from the proposals of the learned potential PET-MAD. RPBE, BEEF-vdW and r²SCAN+rVV10 are single points on those, with all lengths scaled to each one's own lattice. The face is an ideal one, in a small cell with no other defect, and energies are electronic unless they say otherwise. The outer site is that element's outermost, and the inner one the deepest that was calculated on the same sublattice, each with its depth under the face's outermost atoms. B, C, N, O, P, S, the halogens, Ga, As, In and Sb are counted from their hydrides less H2, H from H2, Mn from its free atom, and the rest from their solids. Our check against measurements, mostly quoted ones, had only lone atoms in pure metals, with no halogen and only two on a lattice site. It added the interstitials' zero-point energies. For the deepest H's energy against the enthalpy of solution in the bulk, in 14 cases (H), rev-vdW-DF2 was off by a mean 0.11 eV (24% of their mean size), and by 21% in the changes between them, which met our mark. The first figure is 42% in RPBE, 52% in BEEF-vdW and 23% in r²SCAN+rVV10. For the face's state against the deepest, beside the enthalpy of segregation, in 15 cases (C, S, Si and H), rev-vdW-DF2 was off by a mean 0.29 eV (23% of their mean size), and by 56% in the changes between them, which missed our mark. The first figure is 25% in RPBE, 25% in BEEF-vdW and 30% in r²SCAN+rVV10. Those on a lattice site were off by 0.70 eV (50%) and 0.75 eV (79%), against measurements that we had marked beforehand as weak."], "members": [{"member": "B", "note": "At 0.7 Å the guest lies 1.2 Å off the site, beside or over the vacancy, rather than in it. At 4.1 Å the guest lies 1.3 Å off the site, beside or over the vacancy, rather than in it. The state at 0.7 Å isn't the lowest that was found. A structure with the guest over 2.4 Å from the site lies 1.04 eV lower, in rev-vdW-DF2 on the structures' mesh, and such structures weren't sought for themselves. The state at 1.2 Å isn't the lowest that was found. A structure with the guest over 2.4 Å from the site lies 0.84 eV lower, in rev-vdW-DF2 on the structures' mesh, and such structures weren't sought for themselves. The state at 3.3 Å isn't the lowest that was found. A structure with the guest over 2.4 Å from the site lies 0.59 eV lower, in rev-vdW-DF2 on the structures' mesh, and such structures weren't sought for themselves. The state at 4.1 Å isn't the lowest that was found. A structure with the guest over 2.4 Å from the site lies 0.71 eV lower, in rev-vdW-DF2 on the structures' mesh, and such structures weren't sought for themselves.", "rev-vdW-DF2": 3.76, "RPBE": 3.99, "BEEF-vdW": 4.08, "r²SCAN+rVV10": 4.22}, {"member": "C", "note": "At 4.1 Å the guest lies 1.5 Å off the site, beside or over the vacancy, rather than in it. The state at 1.2 Å isn't the lowest that was found. A structure with the guest over 2.4 Å from the site lies 1.57 eV lower, in rev-vdW-DF2 on the structures' mesh, and such structures weren't sought for themselves. The state at 3.3 Å has one of the film's atoms 1.3 Å off its site, so its energy includes that rearrangement.", "rev-vdW-DF2": 6.8, "RPBE": 7.17, "BEEF-vdW": 7.1, "r²SCAN+rVV10": 7.41}, {"member": "N", "note": "At 0.7 Å the guest lies 1.5 Å off the site, beside or over the vacancy, rather than in it. At 4.1 Å the guest lies 1.5 Å off the site, beside or over the vacancy, rather than in it. The state at 0.7 Å isn't the lowest that was found. A structure with one of the film's atoms moved by over 1.5 Å lies 0.78 eV lower, in rev-vdW-DF2 on the structures' mesh, and such structures weren't sought for themselves.", "rev-vdW-DF2": 4.96, "RPBE": 5.42, "BEEF-vdW": 5.28, "r²SCAN+rVV10": 5.39}, {"member": "O", "note": "At 0.7 Å the guest lies 1.4 Å off the site, beside or over the vacancy, rather than in it. At 4.1 Å the guest lies 1.6 Å off the site, beside or over the vacancy, rather than in it. The state at 0.7 Å has one of the film's atoms 1.2 Å off its site, so its energy includes that rearrangement. The state at 0.7 Å isn't the lowest that was found. A structure with the guest over 2.4 Å from the site lies 0.43 eV lower, in rev-vdW-DF2 on the structures' mesh, and such structures weren't sought for themselves.", "rev-vdW-DF2": 4.01, "RPBE": 4.5, "BEEF-vdW": 4.39, "r²SCAN+rVV10": 4.36}, {"member": "Mg", "rev-vdW-DF2": 2.83, "RPBE": 2.87, "BEEF-vdW": 2.97, "r²SCAN+rVV10": 3.11}, {"member": "Al", "rev-vdW-DF2": 3.04, "RPBE": 3.01, "BEEF-vdW": 3.09, "r²SCAN+rVV10": 3.3}, {"member": "Si", "note": "The state at 0.7 Å isn't the lowest that was found. A structure with one of the film's atoms moved by over 1.5 Å lies 0.29 eV lower, in rev-vdW-DF2 on the structures' mesh, and such structures weren't sought for themselves.", "rev-vdW-DF2": 3.98, "RPBE": 3.96, "BEEF-vdW": 4.1, "r²SCAN+rVV10": 4.43}, {"member": "P", "note": "At 0.7 Å the guest lies 2.0 Å off the site, beside or over the vacancy, rather than in it. At 4.1 Å the guest lies 0.9 Å off the site, beside or over the vacancy, rather than in it. The state at 3.3 Å isn't the lowest that was found. A structure with one of the film's atoms moved by over 1.5 Å lies 0.38 eV lower, in rev-vdW-DF2 on the structures' mesh, and such structures weren't sought for themselves. The state at 4.1 Å isn't the lowest that was found. A structure with one of the film's atoms moved by over 1.5 Å lies 0.23 eV lower, in rev-vdW-DF2 on the structures' mesh, and such structures weren't sought for themselves.", "rev-vdW-DF2": 3.47, "RPBE": 3.97, "BEEF-vdW": 3.81, "r²SCAN+rVV10": 4.11}, {"member": "S", "note": "At 0.7 Å the guest lies 2.3 Å off the site, beside or over the vacancy, rather than in it. At 4.1 Å the guest lies 1.1 Å off the site, beside or over the vacancy, rather than in it. The state at 1.2 Å isn't the lowest that was found. A structure with the guest over 2.4 Å from the site lies 0.20 eV lower, in rev-vdW-DF2 on the structures' mesh, and such structures weren't sought for themselves. The state at 3.3 Å isn't the lowest that was found. A structure with one of the film's atoms moved by over 1.5 Å lies 0.70 eV lower, in rev-vdW-DF2 on the structures' mesh, and such structures weren't sought for themselves.", "rev-vdW-DF2": 3.76, "RPBE": 4.44, "BEEF-vdW": 4.25, "r²SCAN+rVV10": 4.37}, {"member": "Cl", "note": "At 4.1 Å the guest lies 0.9 Å off the site, beside or over the vacancy, rather than in it. The state at 1.2 Å has one of the film's atoms 1.2 Å off its site, so its energy includes that rearrangement. The state at 1.2 Å isn't the lowest that was found. A structure with the guest over 2.4 Å from the site lies 0.36 eV lower, in rev-vdW-DF2 on the structures' mesh, and such structures weren't sought for themselves. The state at 3.3 Å has one of the film's atoms 1.4 Å off its site, so its energy includes that rearrangement. The state at 3.3 Å isn't the lowest that was found. A structure with one of the film's atoms moved by over 1.5 Å lies 0.33 eV lower, in rev-vdW-DF2 on the structures' mesh, and such structures weren't sought for themselves.", "rev-vdW-DF2": 5.37, "RPBE": 6.12, "BEEF-vdW": 5.97, "r²SCAN+rVV10": 6.06}, {"member": "Ti", "rev-vdW-DF2": 0.04, "BEEF-vdW": 0.1}, {"member": "Ni", "rev-vdW-DF2": 2.36, "RPBE": 2.27, "BEEF-vdW": 2.35, "r²SCAN+rVV10": 2.66}, {"member": "Cu", "rev-vdW-DF2": 3.32, "RPBE": 3.23, "BEEF-vdW": 3.36, "r²SCAN+rVV10": 3.64}, {"member": "Zn", "rev-vdW-DF2": 3.61, "RPBE": 3.57, "BEEF-vdW": 3.7, "r²SCAN+rVV10": 3.92}, {"member": "Ga", "rev-vdW-DF2": 2.34, "RPBE": 2.64, "BEEF-vdW": 2.6, "r²SCAN+rVV10": 2.63}, {"member": "Ge", "note": "At 0.7 Å the guest lies 1.2 Å off the site, beside or over the vacancy, rather than in it. The state at 0.7 Å has one of the film's atoms 1.3 Å off its site, so its energy includes that rearrangement. The state at 3.3 Å isn't the lowest that was found. A structure with one of the film's atoms moved by over 1.5 Å lies 0.36 eV lower, in rev-vdW-DF2 on the structures' mesh, and such structures weren't sought for themselves.", "rev-vdW-DF2": 4.28, "RPBE": 4.31, "BEEF-vdW": 4.48, "r²SCAN+rVV10": 4.78}, {"member": "As", "note": "At 0.7 Å the guest lies 2.2 Å off the site, beside or over the vacancy, rather than in it. The state at 1.2 Å isn't the lowest that was found. A structure with one of the film's atoms moved by over 1.5 Å lies 0.42 eV lower, in rev-vdW-DF2 on the structures' mesh, and such structures weren't sought for themselves. The state at 3.3 Å isn't the lowest that was found. A structure with one of the film's atoms moved by over 1.5 Å lies 0.64 eV lower, in rev-vdW-DF2 on the structures' mesh, and such structures weren't sought for themselves. The state at 4.1 Å isn't the lowest that was found. A structure with one of the film's atoms moved by over 1.5 Å lies 0.19 eV lower, in rev-vdW-DF2 on the structures' mesh, and such structures weren't sought for themselves.", "rev-vdW-DF2": 3.3, "RPBE": 3.83, "BEEF-vdW": 3.65, "r²SCAN+rVV10": 4.0}, {"member": "Br", "note": "At 0.7 Å the guest lies 1.9 Å off the site, beside or over the vacancy, rather than in it. At 4.1 Å the guest lies 1.1 Å off the site, beside or over the vacancy, rather than in it. The state at 0.7 Å has one of the film's atoms 1.3 Å off its site, so its energy includes that rearrangement. The state at 3.3 Å has one of the film's atoms 1.4 Å off its site, so its energy includes that rearrangement. The state at 3.3 Å isn't the lowest that was found. A structure with one of the film's atoms moved by over 1.5 Å lies 2.05 eV lower, in rev-vdW-DF2 on the structures' mesh, and such structures weren't sought for themselves. The state at 4.1 Å has one of the film's atoms 1.3 Å off its site, so its energy includes that rearrangement.", "rev-vdW-DF2": 5.49, "RPBE": 6.27, "BEEF-vdW": 6.14, "r²SCAN+rVV10": 6.21}, {"member": "Zr"}, {"member": "Mo", "BEEF-vdW": 0.3}, {"member": "Ru"}, {"member": "Rh"}, {"member": "Pd", "rev-vdW-DF2": 1.73, "RPBE": 1.72, "BEEF-vdW": 1.84, "r²SCAN+rVV10": 1.98}, {"member": "Ag", "note": "The state at 0.7 Å has one of the film's atoms 1.4 Å off its site, so its energy includes that rearrangement.", "rev-vdW-DF2": 3.5, "RPBE": 3.56, "BEEF-vdW": 3.74, "r²SCAN+rVV10": 3.88}, {"member": "In", "note": "At 0.7 Å the guest lies 0.9 Å off the site, beside or over the vacancy, rather than in it.", "rev-vdW-DF2": 2.07, "RPBE": 2.54, "BEEF-vdW": 2.37, "r²SCAN+rVV10": 2.37}, {"member": "Sn", "note": "At 0.7 Å the guest lies 1.3 Å off the site, beside or over the vacancy, rather than in it. The state at 3.3 Å isn't the lowest that was found. A structure with one of the film's atoms moved by over 1.5 Å lies 0.05 eV lower, in rev-vdW-DF2 on the structures' mesh, and such structures weren't sought for themselves.", "rev-vdW-DF2": 4.51, "RPBE": 4.6, "BEEF-vdW": 4.72, "r²SCAN+rVV10": 4.91}, {"member": "Sb", "note": "At 0.7 Å the guest lies 2.4 Å off the site, beside or over the vacancy, rather than in it. The state at 4.1 Å isn't the lowest that was found. A structure with one of the film's atoms moved by over 1.5 Å lies 0.21 eV lower, in rev-vdW-DF2 on the structures' mesh, and such structures weren't sought for themselves.", "rev-vdW-DF2": 3.46, "RPBE": 3.98, "BEEF-vdW": 3.79, "r²SCAN+rVV10": 4.09}, {"member": "I", "note": "At 0.7 Å the guest lies 2.0 Å off the site, beside or over the vacancy, rather than in it. At 4.1 Å the guest lies 1.0 Å off the site, beside or over the vacancy, rather than in it. The state at 0.7 Å has one of the film's atoms 1.4 Å off its site, so its energy includes that rearrangement. The state at 1.2 Å has one of the film's atoms 1.2 Å off its site, so its energy includes that rearrangement. The state at 4.1 Å has one of the film's atoms 1.3 Å off its site, so its energy includes that rearrangement.", "rev-vdW-DF2": 5.76, "RPBE": 6.57, "BEEF-vdW": 6.41, "r²SCAN+rVV10": 6.58}, {"member": "Hf"}, {"member": "Ta"}, {"member": "W"}, {"member": "Ir", "rev-vdW-DF2": 1.03, "RPBE": 0.96, "r²SCAN+rVV10": 1.08}, {"member": "Pt", "rev-vdW-DF2": 1.48, "RPBE": 1.44, "BEEF-vdW": 1.55, "r²SCAN+rVV10": 1.65}]}, {"quantity": "the energy at the outer site over that at the inner, in eV", "methods_and_checks": ["Plane-wave PAW DFT in VASP 6.6.1, with its usual datasets at 450 eV. rev-vdW-DF2 made the structures, from the proposals of the learned potential PET-MAD. RPBE, BEEF-vdW and r²SCAN+rVV10 are single points on those, with all lengths scaled to each one's own lattice. The face is an ideal one, in a small cell with no other defect, and energies are electronic unless they say otherwise. The outer site is that element's outermost, and the inner one the deepest that was calculated on the same sublattice, each with its depth under the face's outermost atoms. B, C, N, O, P, S, the halogens, Ga, As, In and Sb are counted from their hydrides less H2, H from H2, Mn from its free atom, and the rest from their solids. Our check against measurements, mostly quoted ones, had only lone atoms in pure metals, with no halogen and only two on a lattice site. It added the interstitials' zero-point energies. For the deepest H's energy against the enthalpy of solution in the bulk, in 14 cases (H), rev-vdW-DF2 was off by a mean 0.11 eV (24% of their mean size), and by 21% in the changes between them, which met our mark. The first figure is 42% in RPBE, 52% in BEEF-vdW and 23% in r²SCAN+rVV10. For the face's state against the deepest, beside the enthalpy of segregation, in 15 cases (C, S, Si and H), rev-vdW-DF2 was off by a mean 0.29 eV (23% of their mean size), and by 56% in the changes between them, which missed our mark. The first figure is 25% in RPBE, 25% in BEEF-vdW and 30% in r²SCAN+rVV10. Those on a lattice site were off by 0.70 eV (50%) and 0.75 eV (79%), against measurements that we had marked beforehand as weak."], "members": [{"member": "B", "note": "At 0.7 Å the guest lies 1.2 Å off the site, beside or over the vacancy, rather than in it. At 4.1 Å the guest lies 1.3 Å off the site, beside or over the vacancy, rather than in it. The state at 0.7 Å isn't the lowest that was found. A structure with the guest over 2.4 Å from the site lies 1.04 eV lower, in rev-vdW-DF2 on the structures' mesh, and such structures weren't sought for themselves. The state at 1.2 Å isn't the lowest that was found. A structure with the guest over 2.4 Å from the site lies 0.84 eV lower, in rev-vdW-DF2 on the structures' mesh, and such structures weren't sought for themselves. The state at 3.3 Å isn't the lowest that was found. A structure with the guest over 2.4 Å from the site lies 0.59 eV lower, in rev-vdW-DF2 on the structures' mesh, and such structures weren't sought for themselves. The state at 4.1 Å isn't the lowest that was found. A structure with the guest over 2.4 Å from the site lies 0.71 eV lower, in rev-vdW-DF2 on the structures' mesh, and such structures weren't sought for themselves.", "rev-vdW-DF2": -1.56, "RPBE": -1.6, "BEEF-vdW": -1.76, "r²SCAN+rVV10": -1.82}, {"member": "N", "note": "At 0.7 Å the guest lies 1.5 Å off the site, beside or over the vacancy, rather than in it. At 4.1 Å the guest lies 1.5 Å off the site, beside or over the vacancy, rather than in it. The state at 0.7 Å isn't the lowest that was found. A structure with one of the film's atoms moved by over 1.5 Å lies 0.78 eV lower, in rev-vdW-DF2 on the structures' mesh, and such structures weren't sought for themselves.", "rev-vdW-DF2": -1.88, "RPBE": -1.9, "BEEF-vdW": -2.07, "r²SCAN+rVV10": -2.02}, {"member": "O", "note": "At 0.7 Å the guest lies 1.4 Å off the site, beside or over the vacancy, rather than in it. At 4.1 Å the guest lies 1.6 Å off the site, beside or over the vacancy, rather than in it. The state at 0.7 Å has one of the film's atoms 1.2 Å off its site, so its energy includes that rearrangement. The state at 0.7 Å isn't the lowest that was found. A structure with the guest over 2.4 Å from the site lies 0.43 eV lower, in rev-vdW-DF2 on the structures' mesh, and such structures weren't sought for themselves.", "rev-vdW-DF2": -2.23, "RPBE": -2.32, "BEEF-vdW": -2.48, "r²SCAN+rVV10": -2.49}, {"member": "Mg", "rev-vdW-DF2": -1.93, "RPBE": -1.85, "BEEF-vdW": -2.0, "r²SCAN+rVV10": -2.11}, {"member": "Al", "rev-vdW-DF2": -1.64, "RPBE": -1.55, "BEEF-vdW": -1.66, "r²SCAN+rVV10": -1.76}, {"member": "Si", "note": "The state at 0.7 Å isn't the lowest that was found. A structure with one of the film's atoms moved by over 1.5 Å lies 0.29 eV lower, in rev-vdW-DF2 on the structures' mesh, and such structures weren't sought for themselves.", "rev-vdW-DF2": -1.45, "RPBE": -1.46, "BEEF-vdW": -1.59, "r²SCAN+rVV10": -1.71}, {"member": "P", "note": "At 0.7 Å the guest lies 2.0 Å off the site, beside or over the vacancy, rather than in it. At 4.1 Å the guest lies 0.9 Å off the site, beside or over the vacancy, rather than in it. The state at 3.3 Å isn't the lowest that was found. A structure with one of the film's atoms moved by over 1.5 Å lies 0.38 eV lower, in rev-vdW-DF2 on the structures' mesh, and such structures weren't sought for themselves. The state at 4.1 Å isn't the lowest that was found. A structure with one of the film's atoms moved by over 1.5 Å lies 0.23 eV lower, in rev-vdW-DF2 on the structures' mesh, and such structures weren't sought for themselves.", "rev-vdW-DF2": -2.0, "RPBE": -2.1, "BEEF-vdW": -2.23, "r²SCAN+rVV10": -2.37}, {"member": "S", "note": "At 0.7 Å the guest lies 2.3 Å off the site, beside or over the vacancy, rather than in it. At 4.1 Å the guest lies 1.1 Å off the site, beside or over the vacancy, rather than in it. The state at 1.2 Å isn't the lowest that was found. A structure with the guest over 2.4 Å from the site lies 0.20 eV lower, in rev-vdW-DF2 on the structures' mesh, and such structures weren't sought for themselves. The state at 3.3 Å isn't the lowest that was found. A structure with one of the film's atoms moved by over 1.5 Å lies 0.70 eV lower, in rev-vdW-DF2 on the structures' mesh, and such structures weren't sought for themselves.", "rev-vdW-DF2": -2.86, "RPBE": -3.09, "BEEF-vdW": -3.24, "r²SCAN+rVV10": -3.26}, {"member": "Ti", "BEEF-vdW": -0.14}, {"member": "Ni", "rev-vdW-DF2": -1.57, "RPBE": -1.52, "BEEF-vdW": -1.65, "r²SCAN+rVV10": -1.74}, {"member": "Cu", "rev-vdW-DF2": -1.73, "RPBE": -1.69, "BEEF-vdW": -1.83, "r²SCAN+rVV10": -1.91}, {"member": "Zn", "rev-vdW-DF2": -1.95, "RPBE": -1.92, "BEEF-vdW": -2.09, "r²SCAN+rVV10": -2.07}, {"member": "Ga", "rev-vdW-DF2": -2.32, "RPBE": -2.28, "BEEF-vdW": -2.48, "r²SCAN+rVV10": -2.45}, {"member": "Ge", "note": "At 0.7 Å the guest lies 1.2 Å off the site, beside or over the vacancy, rather than in it. The state at 0.7 Å has one of the film's atoms 1.3 Å off its site, so its energy includes that rearrangement. The state at 3.3 Å isn't the lowest that was found. A structure with one of the film's atoms moved by over 1.5 Å lies 0.36 eV lower, in rev-vdW-DF2 on the structures' mesh, and such structures weren't sought for themselves.", "rev-vdW-DF2": -2.41, "RPBE": -2.38, "BEEF-vdW": -2.61, "r²SCAN+rVV10": -2.63}, {"member": "As", "note": "At 0.7 Å the guest lies 2.2 Å off the site, beside or over the vacancy, rather than in it. The state at 1.2 Å isn't the lowest that was found. A structure with one of the film's atoms moved by over 1.5 Å lies 0.42 eV lower, in rev-vdW-DF2 on the structures' mesh, and such structures weren't sought for themselves. The state at 3.3 Å isn't the lowest that was found. A structure with one of the film's atoms moved by over 1.5 Å lies 0.64 eV lower, in rev-vdW-DF2 on the structures' mesh, and such structures weren't sought for themselves. The state at 4.1 Å isn't the lowest that was found. A structure with one of the film's atoms moved by over 1.5 Å lies 0.19 eV lower, in rev-vdW-DF2 on the structures' mesh, and such structures weren't sought for themselves.", "rev-vdW-DF2": -2.57, "RPBE": -2.69, "BEEF-vdW": -2.84, "r²SCAN+rVV10": -2.99}, {"member": "Br", "note": "At 0.7 Å the guest lies 1.9 Å off the site, beside or over the vacancy, rather than in it. At 4.1 Å the guest lies 1.1 Å off the site, beside or over the vacancy, rather than in it. The state at 0.7 Å has one of the film's atoms 1.3 Å off its site, so its energy includes that rearrangement. The state at 3.3 Å has one of the film's atoms 1.4 Å off its site, so its energy includes that rearrangement. The state at 3.3 Å isn't the lowest that was found. A structure with one of the film's atoms moved by over 1.5 Å lies 2.05 eV lower, in rev-vdW-DF2 on the structures' mesh, and such structures weren't sought for themselves. The state at 4.1 Å has one of the film's atoms 1.3 Å off its site, so its energy includes that rearrangement.", "rev-vdW-DF2": -4.79, "RPBE": -5.06, "BEEF-vdW": -5.29, "r²SCAN+rVV10": -5.4}, {"member": "Zr", "RPBE": -0.34, "r²SCAN+rVV10": -0.38}, {"member": "Mo", "rev-vdW-DF2": -0.19, "RPBE": -0.18, "BEEF-vdW": -0.19, "r²SCAN+rVV10": -0.2}, {"member": "Ru", "rev-vdW-DF2": -0.91, "RPBE": -0.87, "BEEF-vdW": -0.91, "r²SCAN+rVV10": -0.96}, {"member": "Rh", "rev-vdW-DF2": -1.18, "RPBE": -1.15, "BEEF-vdW": -1.22, "r²SCAN+rVV10": -1.28}, {"member": "Pd", "rev-vdW-DF2": -1.43, "RPBE": -1.42, "BEEF-vdW": -1.51, "r²SCAN+rVV10": -1.57}, {"member": "Ag", "note": "The state at 0.7 Å has one of the film's atoms 1.4 Å off its site, so its energy includes that rearrangement.", "rev-vdW-DF2": -1.68, "RPBE": -1.68, "BEEF-vdW": -1.8, "r²SCAN+rVV10": -1.8}, {"member": "In", "note": "At 0.7 Å the guest lies 0.9 Å off the site, beside or over the vacancy, rather than in it.", "rev-vdW-DF2": -2.8, "RPBE": -2.8, "BEEF-vdW": -2.99, "r²SCAN+rVV10": -2.93}, {"member": "Sn", "note": "At 0.7 Å the guest lies 1.3 Å off the site, beside or over the vacancy, rather than in it. The state at 3.3 Å isn't the lowest that was found. A structure with one of the film's atoms moved by over 1.5 Å lies 0.05 eV lower, in rev-vdW-DF2 on the structures' mesh, and such structures weren't sought for themselves.", "rev-vdW-DF2": -3.08, "RPBE": -3.05, "BEEF-vdW": -3.27, "r²SCAN+rVV10": -3.25}, {"member": "Sb", "note": "At 0.7 Å the guest lies 2.4 Å off the site, beside or over the vacancy, rather than in it. The state at 4.1 Å isn't the lowest that was found. A structure with one of the film's atoms moved by over 1.5 Å lies 0.21 eV lower, in rev-vdW-DF2 on the structures' mesh, and such structures weren't sought for themselves.", "rev-vdW-DF2": -3.52, "RPBE": -3.6, "BEEF-vdW": -3.76, "r²SCAN+rVV10": -3.97}, {"member": "I", "note": "At 0.7 Å the guest lies 2.0 Å off the site, beside or over the vacancy, rather than in it. At 4.1 Å the guest lies 1.0 Å off the site, beside or over the vacancy, rather than in it. The state at 0.7 Å has one of the film's atoms 1.4 Å off its site, so its energy includes that rearrangement. The state at 1.2 Å has one of the film's atoms 1.2 Å off its site, so its energy includes that rearrangement. The state at 4.1 Å has one of the film's atoms 1.3 Å off its site, so its energy includes that rearrangement.", "rev-vdW-DF2": -5.4, "RPBE": -5.61, "BEEF-vdW": -5.85, "r²SCAN+rVV10": -6.09}, {"member": "Hf", "rev-vdW-DF2": -0.19, "BEEF-vdW": -0.2, "r²SCAN+rVV10": -0.2}, {"member": "Ta", "rev-vdW-DF2": 0.05, "RPBE": 0.05, "BEEF-vdW": 0.07, "r²SCAN+rVV10": 0.07}, {"member": "W", "rev-vdW-DF2": -0.15, "r²SCAN+rVV10": -0.14}, {"member": "Ir", "rev-vdW-DF2": -1.22, "RPBE": -1.21, "BEEF-vdW": -1.25, "r²SCAN+rVV10": -1.33}, {"member": "Pt", "rev-vdW-DF2": -1.49, "RPBE": -1.5, "BEEF-vdW": -1.57, "r²SCAN+rVV10": -1.64}]}]}